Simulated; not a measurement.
{"formula": "Ca2Al2O5", "space_group": "Fmmm", "property": "Seebeck coefficient against doping and temperature", "of": {"carriers": "electrons"}, "method": {"name": "Boltzmann equation at a constant relaxation time, on HSE06's bands with spin–orbit coupling, as our own script fitted them to its levels and r²SCAN's", "program": "The DFT code and BoltzTraP2 26.3.1", "known_error": "In our only tests with gaps over 1 eV in r²SCAN, on three oxides and TiCoSb, whose gaps reach 2.2 eV, it fell short of all 14 measured coefficients, typically by a third."}, "notes": ["BoltzTraP2 interpolated the bands from 114 k-points that symmetry leaves distinct, and misses further points near the edges by about 1 meV.", "Each mass is that of one parabolic band with as many electrons and the same conductivity or Seebeck coefficient.", "The values without an axis are for grains of all orientations side by side.", "While one sign of carrier conducts, the coefficient depends on how the relaxation time changes with energy, and not on its length. The second set of values has scattering in proportion to the density of states, which in doped crystals missed measurements by more, nearly always falling short, and sometimes had the wrong sign.", "The highest power factor is sought among the dopings of 10¹⁷ to 10²¹ per cm³ that give the coefficient the carriers' own sign, and leave the Fermi level within 0.5 eV of the gap.", "Doping only moves the Fermi level in the static crystal's bands, which is crude at 10²¹ per cm³. Phonon drag and polarons are left out, and whether the crystal can be so doped or so heated isn't calculated.", "The remaining notes are on the crystal's structure and ground state.", "The crystal lies 28 meV per atom above another structure of this formula, a measured one (COD 9002389) in space group Ima2.", "The gap in r²SCAN is typically 20 to 30% too narrow, by our tests."], "caution": "Some of these results are doubtful; see the notes after them.", "structure": {"cell": {"a": 7.439, "b": 7.616, "c": 14.447}, "sites": [["Ca", "16m", 0, 0.227, 0.1437], ["Al", "8d", 0.25, 0, 0.25], ["Al", "8g", 0.3232, 0, 0], ["O", "8f", 0.25, 0.25, 0.25], ["O", "8h", 0, 0.3356, 0], ["O", "8i", 0, 0, 0.2619], ["O", "16n", 0.2185, 0, 0.1082]], "relaxed_in": "r²SCAN", "starting_structure": "a calculated one from the Alexandria database"}, "values": {"net_doping_per_cm3": [1e+18, 1e+19, 1e+20, 1e+21], "seebeck_coefficient_microvolt_per_K": {"300 K": [-395, -205, -65, null], "600 K": [-486, -290, -119, null], "900 K": [-539, -343, -160, null]}, "seebeck_coefficient_with_scattering_by_density_of_states_microvolt_per_K": {"300 K": [-345, -162, -40, null], "600 K": [-435, -242, -80, null], "900 K": [-487, -291, -114, null]}, "seebeck_coefficient_by_axis_microvolt_per_K": {"a": {"300 K": [-396, -206, -65, null], "600 K": [-487, -292, -120, null], "900 K": [-542, -345, -163, null]}, "b": {"300 K": [-395, -205, -65, null], "600 K": [-486, -291, -120, null], "900 K": [-541, -344, -162, null]}, "c": {"300 K": [-394, -204, -64, null], "600 K": [-484, -288, -116, null], "900 K": [-536, -339, -155, null]}}, "conductivity_over_relaxation_time_1e18_per_ohm_m_s": {"300 K": [0.059, 0.59, 5.5, null], "600 K": [0.057, 0.57, 5.4, null], "900 K": [0.055, 0.55, 5.2, null]}, "conductivity_over_relaxation_time_by_axis_1e18_per_ohm_m_s": {"a": {"300 K": [0.058, 0.57, 5.5, null], "600 K": [0.056, 0.56, 5.4, null], "900 K": [0.054, 0.54, 5.2, null]}, "b": {"300 K": [0.062, 0.62, 5.9, null], "600 K": [0.06, 0.6, 5.7, null], "900 K": [0.058, 0.58, 5.6, null]}, "c": {"300 K": [0.058, 0.57, 5.3, null], "600 K": [0.055, 0.55, 5.2, null], "900 K": [0.052, 0.52, 4.9, null]}}, "fermi_level_above_the_conduction_band_bottom_eV": {"300 K": [-0.05, 0.02, 0.16, null], "600 K": [-0.16, -0.04, 0.15, null], "900 K": [-0.29, -0.11, 0.12, null]}, "conductivity_mass_in_electron_masses": {"300 K": [0.48, 0.48, 0.51, null], "600 K": [0.49, 0.5, 0.52, null], "900 K": [0.51, 0.52, 0.54, null]}, "seebeck_mass_in_electron_masses": {"300 K": [0.46, 0.47, 0.48, null], "600 K": [0.47, 0.47, 0.48, null], "900 K": [0.48, 0.48, 0.48, null]}, "highest_power_factor_over_relaxation_time_1e10_W_per_m_K2_s": {"300 K": 2.8, "600 K": 7.7, "900 K": 14}, "doping_at_that_power_factor_per_cm3": {"300 K": 3e+19, "600 K": 8e+19, "900 K": 1e+20}, "seebeck_coefficient_at_that_power_factor_microvolt_per_K": {"300 K": -131, "600 K": -136, "900 K": -139}, "gap_of_these_bands_eV": 5.16}, "ground_state": {"method": "r²SCAN", "program": "dft", "energy_above_hull_meV_per_atom": 28, "magnetic_order": "none"}, "notes_on_the_results": {"notes": ["The bands are r²SCAN's, corrected by a fit to HSE06's own levels at 41 k-points. Near the edges the fit misses a point that is left out of it by about 1 meV, on average.", "The bands have a gap of 5.16 eV, against a gap of 4.18 eV in r²SCAN with spin–orbit coupling.", "Within 0.3 eV of their bottom, the conduction bands have minima at Γ (one valley).", "A null Seebeck coefficient at one doping is where the Fermi level would lie over 0.5 eV beyond the gap, which wasn't calculated."]}, "run_times": {"this_property": ["r²SCAN+SOC single point with band energies, 4 runs (18 atoms, 45 k-points): from 9 s (bands at 25 k-points) to 24 s (bands at 75 k-points) on 16 vCPUs (AMD EPYC), summing to 56 s.", "Gaussian-process model of a hybrid's correction to the bands, 3 runs: 1 s each on 4 vCPUs (Intel Xeon), summing to 3 s.", "HSE06+SOC single point with band energies, 2 runs (18 atoms, 32 k-points, light settings): 56 s (bands at 18 k-points) and 60 s (bands at 12 k-points) on 16 vCPUs (AMD EPYC).", "BoltzTraP2, band interpolation and Boltzmann transport (18 atoms, 7 bands, 114 irreducible k-points): 4 s on 4 vCPUs (Intel Xeon).", "BoltzTraP2, band interpolation and search for valleys (18 atoms, 7 bands, 114 irreducible k-points): 2 s on 4 vCPUs (Intel Xeon).", "Together these used 46 vCPU-minutes."]}}